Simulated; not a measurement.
{"fragment": "ScHCp2", "formula": "ScC10H11", "abbreviations": {"Cp": "cyclopentadienyl, C5H5"}, "face": "Al₃Sc(111)", "about": "Part of a network of reactions for the thermal atomic layer deposition of Al3Sc on itself. The slab was cut from the crystal at rev-vdW-DF2's lattice (a = 4.094 Å), and is 7.3 Å thick, with its lowest 50% of atoms held and Al and Sc outermost. In rev-vdW-DF2 it had the lowest surface energy of 9 endings of 5 low-index faces that aren't polar, each in its smallest cell, at chemical potentials midway between those of the film's equilibria with its two neighbouring solids. In rev-vdW-DF2's tests of this slab with Cl, CO and an adatom, a finer k-mesh than the energies' moved an energy of adsorption by up to 0.03 eV (2.3%), a wider cell (where the site was the same) by 0.04 eV (2.8%), and more held layers by 0.11 eV (7.6%), where the percentages are of those energies' mean size.", "method": "Plane-wave PAW DFT. rev-vdW-DF2 made the structures and vibrations, from starts that learned potentials proposed, and r²SCAN+rVV10, optB88-vdW and RPBE are single points on those structures. optB88-vdW is close kin to rev-vdW-DF2, so their agreement shows little, and RPBE has no dispersion, so it binds large fragments too weakly. A star marks what is adsorbed. Each fragment is alone in its cell on a clean face, where a film that grows is crowded and rough. Energies are electronic, with no zero-point energy unless they say so. The slab is Al84Sc28, with its lowest 56 atoms held, in a cell of 2.03 nm² by 25 Å, with a dipole correction. Its k-mesh is 2×2 shifted for structures and 2×2 shifted for energies, which are extrapolated from a Gaussian smearing of 0.2 eV. Each energy had a search for lower electronic states. rev-vdW-DF2's also tested for a magnet, and the other methods have spin only where it found one. Free molecules and solids were relaxed in rev-vdW-DF2 too, in cells and meshes of their own, and each method has one cutoff for them and the slab. Atoms count as bonded within 1.22 times the sum of their covalent radii plus 0.1 Å, and hollows of different stacking aren't told apart. Wavenumbers are with the slab held still, so by the reduced mass the stretch of a bond to one of its atoms is too low, by up to about half where that atom is much the lighter.", "search": "The learned potential PET-MAD relaxed 112 starts, which were made by docking it at random sites. It then tried 96 changes to the lowest. Another learned potential relaxed 144 more starts. DFT relaxed 4 of the proposed structures.", "known_errors": ["Against 9 binding energies of H, O and small molecules on Ru, Rh and Ir, derived from measurements, the mean absolute error was 0.33 eV (29% of the mean size) in rev-vdW-DF2, 0.49 (43%) in r²SCAN+rVV10, 0.33 (29%) in optB88-vdW and 0.29 (25%) in RPBE. In rev-vdW-DF2, all of them were too strong. RPBE's error is mostly that of NH₃ and two alkanes, which it binds too weakly or not at all. In rev-vdW-DF2, 7 differences between them of over 0.2 eV (0.61 on average) were 25% off, and 100% had the right sign. So rev-vdW-DF2 missed our pass mark (0.2 eV and 25%, with differences under 50% off and 85% right in sign). Trends between faces are barely tested. No measured case had a halogen, a precursor or a large ligand, or was on Mo or a compound.", "In all 26 whole reactions that were checked against tabulated enthalpies (of metal halides, carbonyls and RuO₄), all four methods put the way from the gaseous precursor to the film too far uphill, by a mean 1.6 to 1.9 eV a molecule (47% to 57% of the mean size). Their spread doesn't show this error, and how it's shared among the steps is unknown.", "A random 75 early fragments were searched again, about three times as hard and from another seed. In rev-vdW-DF2 that found a state over 0.1 eV lower (3% of a mean formation energy) in 6 of them, by at most 0.8 eV. The larger ones among them had had about 50 to 65 starts on PET-MAD, where later ones have 112."], "first_starts_that_became_something_else_on_PET-MAD": {"ScCp2* + H*": 6, "ScH2(cyclo[CCHCHCHCH])(Cp)*": 1, "ScH([CH]1[CH][CH][CH]([CH]2[CH][CH][CH][CH]2)[CH]1)*": 1}, "formation_energy_eV": {"reaction": "Sc(solid) + 10 CH4(g) → ScHCp2* + 14.5 H2(g)", "rev-vdW-DF2": 7.6, "r²SCAN+rVV10": 8.79, "optB88-vdW": 7.47, "RPBE": 10.55, "range": "3.08 eV, 36% of their mean size (1.32 eV without RPBE)", "signs": "agree"}, "in_rev-vdW-DF2": {"bonded": "Sc to 3 Al; C to 1 Sc (×5); H to 1 Al and 1 Sc", "bonds_to_the_slab_Å": {"Sc1–Al(s)": [2.81, 2.85, 2.91], "C12–Sc(s)": [2.52], "C14–Sc(s)": [2.54], "C16–Sc(s)": [2.54], "C18–Sc(s)": [2.56], "C20–Sc(s)": [2.56], "H22–Al(s)": [1.86], "H22–Sc(s)": [2.14]}, "own_bonds_Å": {"Sc1–C2": 2.46, "Sc1–C4": 2.46, "C2–C4": 1.42, "Sc1–C6": 2.48, "C4–C6": 1.42, "Sc1–C8": 2.5, "C6–C8": 1.42, "Sc1–C10": 2.49, "C2–C10": 1.42, "C8–C10": 1.42, "C12–C14": 1.42, "C14–C16": 1.42, "Sc1–C18": 2.73, "C16–C18": 1.42, "C12–C20": 1.42, "C18–C20": 1.42, "Sc1–H22": 2.05}, "bader_charge_e": -0.61, "bader_charges_e": {"Sc1": 1.44, "C2": -0.16, "C4": -0.16, "C6": -0.15, "C8": -0.17, "C10": -0.15, "C12": -0.15, "C14": -0.15, "C16": -0.15, "C18": -0.22, "C20": -0.2}, "work_function_eV": {"clean": 4.43, "with_it": 4.02}, "d_band_centre_of_the_bonded_atoms_when_clean_eV": 1.96, "largest_move_of_a_slab_atom_Å": 0.61, "wavenumbers_cm-1": "35 58 65 72 95 100 120 135 158 203 250 254 281 289 348 579 583 592 601 602 711 715 769 773 781 788 805 818 825 829 836 862 864 872 880 993 995 1001 1018 1039 1049 1050 1074 1104 1107 1118 1239 1252 1341 1343 1352 1354 1408 1415 1418 1421 3000 3060 3085 3117 3117 3123 3127 3131 3136 3140", "poses_and_their_eV_above_it_on_the_structures_mesh": [["Sc to 3 Al; C to 1 Sc (×5); H to 1 Al and 1 Sc", 0.0], ["Sc to 3 Al and 1 Sc; C to 1 Sc (×5); H to 1 Al and 1 Sc", 0.03]], "structure_Å": "Sc1 0.00 0.00 1.98; C2 -0.22 -1.44 3.95; H3 -1.19 -1.89 4.18; C4 0.25 -0.18 4.41; H5 -0.29 0.51 5.05; C6 1.56 0.00 3.91; H7 2.21 0.86 4.09; C8 1.90 -1.13 3.13; H9 2.87 -1.33 2.67; C10 0.80 -2.03 3.17; H11 0.76 -3.01 2.69; C12 -0.40 4.13 2.61; H13 0.40 4.87 2.67; C14 -1.79 4.41 2.54; H15 -2.24 5.40 2.54; C16 -2.49 3.18 2.58; H17 -3.57 3.05 2.62; C18 -1.53 2.13 2.73; H19 -1.82 1.10 2.98; C20 -0.24 2.73 2.76; H21 0.72 2.25 2.96; H22 -1.75 -0.77 1.23; Al(s) -1.90 0.42 -0.19; Al(s) 1.16 1.43 -0.14; Al(s) 0.58 -1.74 -0.21; Sc(s) -1.17 3.17 0.42; Sc(s) -2.21 -2.40 -0.08"}, "notes_on_the_results": {"doubts": ["It has a ring that lies on the slab, and holds its Sc by only one carbon, so it's well on the way to splitting."]}, "run_times": ["a search for a fragment's poses with the learned potential PET-MAD (134 atoms): 1,631 s on 16 vCPUs (Intel Xeon).", "relaxations with a learned potential, and not DFT (134 atoms): 24 s on one shared H100.", "rev-vdW-DF2 relaxation of a slab, 5 runs (112 to 134 atoms): 53 to 1,266 s each on 16 vCPUs (AMD EPYC, Intel Xeon).", "rev-vdW-DF2 single point on a slab, with a search for lower electronic states, 3 runs (112 to 134 atoms): 30 to 324 s each on 16 vCPUs (AMD EPYC).", "r²SCAN+rVV10 single point on a slab, with a search for lower electronic states, 2 runs (112 to 134 atoms): 109 to 126 s each on 16 vCPUs (AMD EPYC).", "optB88-vdW single point on a slab, with a search for lower electronic states, 2 runs (112 to 134 atoms): 43 to 66 s each on 16 vCPUs (AMD EPYC, Intel Xeon).", "RPBE single point on a slab, with a search for lower electronic states, 2 runs (112 to 134 atoms): 30 to 31 s each on 16 vCPUs (AMD EPYC).", "rev-vdW-DF2 force constants of an adsorbate by finite differences in the DFT code, 4 runs (134 atoms): 676 to 1,726 s each on 16 vCPUs (AMD EPYC, Intel Xeon)."]}